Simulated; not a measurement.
{"formula": "Ba2CrNbO6", "space_group": "P6_3/mmc", "property": "refractive index and optical absorption", "method": {"name": "r²SCAN+U by independent particles, moved to HSE06's gap, without excitons, local fields, phonons or spin–orbit coupling", "program": "dft", "known_error": "We have no test on magnets, and in our tests on 54 other crystals with direct gaps over 1.2 eV, it missed the refractive index measured below the gap by 3% on average."}, "notes": ["In a magnet one shift for all transitions is crude, and those within an ion's own shell, which colour many such crystals, are missing.", "The onsets share the error of HSE06's gap. In our tests on 44 magnetic insulators of 3d metals, HSE06 missed the measured gap, mostly an edge of absorption, by 0.7 eV on average, and was usually too wide.", "The remaining notes are on the crystal's structure and ground state.", "In our tests on oxides, the gap in r²SCAN with a U missed measured ones by 0.5 eV on average, and was about as often too wide as too narrow.", "r²SCAN+U can choose the wrong magnetic order, or give one to a crystal that really has none."], "caution": "Some of these results are doubtful; see the notes after them.", "structure": {"cell": {"a": 5.749, "c": 18.842}, "sites": [["Ba", "2a", 0, 0, 0], ["Ba", "2c", "1/3", "2/3", 0.25], ["Ba", "4f", "1/3", "2/3", 0.6409], ["Cr", "4e", 0, 0, 0.183], ["Nb", "4f", "1/3", "2/3", 0.0644], ["O", "6g", 0.5, 0, 0], ["O", "6h", 0.8496, 0.6992, 0.25], ["O", "12k", 0.1696, 0.3392, 0.1212]], "relaxed_in": "r²SCAN+U (U = 1 eV on Cr)", "starting_structure": "a calculated one from the Materials Project"}, "values": {"refractive_index_at_long_wavelengths": 2.2, "electronic_permittivity": 4.83, "refractive_index_at_589_nm": 2.28, "refractive_index_at_589_nm_by_polarisation": {"across c": 2.26, "along c": 2.3}, "birefringence_at_long_wavelengths": 0.029, "birefringence_at_589_nm": 0.042, "abbe_number": 19, "onset_of_direct_absorption_at_1_per_μm_eV": 3.4, "onset_above_band_gap_eV": 0.15, "onset_of_direct_absorption_at_10_per_μm_eV": 3.57, "direct_absorption_at_589_nm_per_μm": 0, "efficiency_of_an_ideal_solar_cell_0.5_μm_thick_by_direct_absorption_percent": 1.7}, "ground_state": {"method": "r²SCAN+U", "program": "dft", "energy_above_hull_meV_per_atom": 0, "magnetic_order": "antiferromagnetic"}, "notes_on_the_results": {"notes": ["Every transition is moved up by 1.09 eV, which makes the least direct gap 3.30 eV, as in HSE06. The band gap in HSE06 is 3.25 eV, and without phonons nothing is absorbed between the two.", "The transition across r²SCAN+U's least direct gap is weak: its Kane energy 2|p|²/m is 0.03 eV, as a mean over polarisations (0.04 across c and 0.00 along c). Several states lie at each end, and the Kane energy is summed over those at one end. The first transition at that point whose mean Kane energy is 1 eV or more lies 1.61 eV higher.", "Some polarisation reaches 1 per μm at 3.38 eV, and at 3.47 eV all of them do, a spread of 0.09 eV. By axis, it is first reached at 3.45 eV across c and 3.38 eV along c.", "Up to 10 eV, the mean ε₂, smoothed, has peaks of 2.0 at 3.8 eV, 6.9 at 6.5 eV and 4.0 at 8.1 eV.", "The order of its spins splits polarisations that the given structure makes alike, so the spread of the onsets is unsure, and the birefringence may owe something to that order."]}, "run_times": {"this_property": ["HSE06 single point with band energies (80 atoms, 6 k-points, bands at 3 k-points, spin-polarised): 1.8 min on 32 vCPUs (AMD EPYC).", "r²SCAN+U single point with independent-particle optics (80 atoms, 48 k-points, 392 empty bands, spin-polarised): 1.7 h on 32 vCPUs (AMD EPYC).", "r²SCAN+U single point with independent-particle optics (80 atoms, 48 k-points, 1 k-point for the optics, 271 empty bands, spin-polarised): 7.0 min on 16 vCPUs (AMD EPYC).", "Together these used 58 vCPU-hours."]}}